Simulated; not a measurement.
{"formula": "AgCd2AlS4", "space_group": "I-42m", "property": "Seebeck coefficient against doping and temperature", "of": {"carriers": "electrons"}, "method": {"name": "Boltzmann equation at a constant relaxation time, on HSE06's bands with spin–orbit coupling, as our own script fitted them to its levels and r²SCAN's", "program": "The DFT code and BoltzTraP2 26.3.1"}, "notes": ["BoltzTraP2 interpolated the bands from 187 k-points that symmetry leaves distinct, and misses further points near the edges by about 1 meV.", "Each mass is that of one parabolic band with as many electrons and the same conductivity or Seebeck coefficient.", "The values without an axis are for grains of all orientations side by side.", "While one sign of carrier conducts, the coefficient depends on how the relaxation time changes with energy, and not on its length. The second set of values has scattering in proportion to the density of states, which in doped crystals missed measurements by more, nearly always falling short, and sometimes had the wrong sign.", "The highest power factor is sought among the dopings of 10¹⁷ to 10²¹ per cm³ that give the coefficient the carriers' own sign, and leave the Fermi level within 0.5 eV of the gap.", "Doping only moves the Fermi level in the static crystal's bands, which is crude at 10²¹ per cm³. Phonon drag and polarons are left out, and whether the crystal can be so doped or so heated isn't calculated.", "The remaining notes are on the crystal's structure and ground state.", "r²SCAN puts Cu's and Ag's filled d levels too high, so such a compound's gap is typically 0.6 to 1.1 eV too narrow, and can close."], "caution": "Some of these results are doubtful; see the notes after them.", "structure": {"cell": {"a": 5.818, "c": 10.997}, "sites": [["Ag", "2a", 0, 0, 0], ["Cd", "4d", 0, 0.5, 0.25], ["Al", "2b", 0, 0, 0.5], ["S", "8i", 0.2271, 0.2271, 0.3843]], "relaxed_in": "r²SCAN", "starting_structure": "a calculated one, made by putting other elements into a structure from the Materials Project or the Crystallography Open Database and relaxing it with the learned potential PET-OMat"}, "values": {"net_doping_per_cm3": [1e+18, 1e+19, 1e+20, 1e+21], "seebeck_coefficient_microvolt_per_K": {"300 K": [-296, -123, -32, null], "600 K": [-386, -198, -64, null], "900 K": [-441, -248, -93, null]}, "seebeck_coefficient_with_scattering_by_density_of_states_microvolt_per_K": {"300 K": [-247, -86, -15, null], "600 K": [-334, -151, -31, null], "900 K": [-386, -196, -50, null]}, "seebeck_coefficient_by_axis_microvolt_per_K": {"a": {"300 K": [-296, -123, -32, null], "600 K": [-386, -198, -64, null], "900 K": [-441, -249, -93, null]}, "c": {"300 K": [-296, -122, -32, null], "600 K": [-386, -198, -64, null], "900 K": [-441, -248, -93, null]}}, "conductivity_over_relaxation_time_1e18_per_ohm_m_s": {"300 K": [0.13, 1.2, 10, null], "600 K": [0.12, 1.2, 10, null], "900 K": [0.12, 1.1, 10, null]}, "conductivity_over_relaxation_time_by_axis_1e18_per_ohm_m_s": {"a": {"300 K": [0.13, 1.2, 10, null], "600 K": [0.12, 1.2, 10, null], "900 K": [0.12, 1.1, 10, null]}, "c": {"300 K": [0.13, 1.2, 10, null], "600 K": [0.12, 1.2, 10, null], "900 K": [0.12, 1.1, 10, null]}}, "fermi_level_above_the_conduction_band_bottom_eV": {"300 K": [-0.02, 0.07, 0.33, null], "600 K": [-0.1, 0.04, 0.32, null], "900 K": [-0.2, -0.01, 0.3, null]}, "conductivity_mass_in_electron_masses": {"300 K": [0.22, 0.23, 0.27, null], "600 K": [0.23, 0.24, 0.28, null], "900 K": [0.24, 0.25, 0.28, null]}, "seebeck_mass_in_electron_masses": {"300 K": [0.21, 0.22, 0.23, null], "600 K": [0.22, 0.22, 0.23, null], "900 K": [0.22, 0.22, 0.24, null]}, "highest_power_factor_over_relaxation_time_1e10_W_per_m_K2_s": {"300 K": 1.9, "600 K": 5.1, "900 K": 9.2}, "doping_at_that_power_factor_per_cm3": {"300 K": 9e+18, "600 K": 2e+19, "900 K": 5e+19}, "seebeck_coefficient_at_that_power_factor_microvolt_per_K": {"300 K": -132, "600 K": -136, "900 K": -136}, "gap_of_these_bands_eV": 2.47}, "ground_state": {"method": "r²SCAN", "program": "dft", "energy_above_hull_meV_per_atom": 0, "magnetic_order": "none"}, "notes_on_the_results": {"notes": ["The bands are r²SCAN's, corrected by a fit to HSE06's own levels at 53 k-points. Near the edges the fit misses a point that is left out of it by about 2 meV, on average.", "The bands have a gap of 2.47 eV, against a gap of 1.80 eV in r²SCAN with spin–orbit coupling.", "Within 0.3 eV of their bottom, the conduction bands have minima at Γ (one valley).", "A null Seebeck coefficient at one doping is where the Fermi level would lie over 0.5 eV beyond the gap, which wasn't calculated."], "on_the_method": {"known_error": "In our only tests with gaps over 1 eV in r²SCAN, on three oxides and TiCoSb, whose gaps reach 2.2 eV, it fell short of all 14 measured coefficients, typically by a third."}}, "run_times": {"this_property": ["r²SCAN+SOC single point with band energies, 4 runs (8 atoms, 75 k-points): from 11 s (bands at 21 k-points) to 40 s (bands at 138 k-points) on 16 vCPUs (AMD EPYC), summing to 80 s.", "r²SCAN+SOC single point with band energies, 3 runs (8 atoms, 75 k-points): from 19 s to 23 s (both of those: bands at 5 k-points) on 4 vCPUs (AMD EPYC), summing to 62 s.", "Gaussian-process model of a hybrid's correction to the bands, 3 runs: 1 s each on 4 vCPUs (AMD EPYC), summing to 3 s.", "HSE06+SOC single point with band energies, 2 runs (8 atoms, 16 k-points, light settings): 2.5 min (bands at 20 k-points) and 2.7 min (bands at 28 k-points) on 16 vCPUs (AMD EPYC).", "BoltzTraP2, band interpolation and Boltzmann transport (8 atoms, 10 bands, 187 irreducible k-points): 4 s on 4 vCPUs (AMD EPYC).", "BoltzTraP2, band interpolation and search for valleys (8 atoms, 10 bands, 187 irreducible k-points): 2 s on 4 vCPUs (AMD EPYC).", "Together these used 1.8 vCPU-hours."]}}